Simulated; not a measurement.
{"formula": "MgCu2", "space_group": "Fd-3m", "property": "sound speeds, the Debye temperature, and rough estimates of the thermal conductivity", "method": {"name": "Christoffel's equation for sound, starting from the crystal as relaxed in r²SCAN+D4", "program": "dft", "run_in": "r²SCAN+D4", "by_quantity": ["Debye temperature, longitudinal speed of sound, transverse speed of sound: r²SCAN+D4, from the elastic constants"], "in_general": "The elastic constants, from strained cells in the ground state's own method, give the speeds and the Debye temperature. Cahill's model gives the conductivity of a glass, and Slack's formula a rough one for the crystal, with no scattering calculated and the anharmonicity guessed from Poisson's ratio. In our test on 51 measured crystals, with r²SCAN's elastic constants, Slack's was typically off by a factor of 2.6, either way. The ground state's own program gives the stresses. Our own scripts fit the elastic constants to them, and apply the published formulas.", "as_run": ["The strained cells have a Gaussian smearing of 0.1 eV, on a k-mesh whose supercell is about 100 Å across."]}, "values": {"longitudinal_sound_speed_of_a_polycrystal_in_km/s": 5.21, "shear_sound_speed_of_a_polycrystal_in_km/s": 2.65, "Debye_mean_of_the_sound_speeds_in_km/s": 2.97, "highest_sound_speed_in_any_direction_in_km/s": 5.37, "lowest_sound_speed_in_any_direction_in_km/s": 2.34, "acoustic_impedance_of_a_polycrystal_in_MRayl": 31.5, "Debye_temperature_from_the_elastic_constants_in_K": 367, "least_lattice_thermal_conductivity_at_300_K_by_Cahill's_model_in_W/(m_K)": 0.91, "lattice_thermal_conductivity_at_300_K_by_Slack's_formula_in_W/(m_K)": null}, "structure": {"origin_choice": 2, "cell": {"a": 6.931}, "sites": [["Mg", "8a", 0.125, 0.125, 0.125], ["Cu", "16d", 0.5, 0.5, 0.5]], "relaxed_in": "r²SCAN+D4", "starting_structure": "a measured one from the Crystallography Open Database"}, "notes_on_the_results": {"notes": ["Sound, from the elastic constants by the DFT code's r²SCAN+D4: in a polycrystal 5.21 km/s lengthwise and 2.65 in shear, from a bulk modulus of 107 GPa, a shear modulus of 42.6 GPa and a density of 6.04 g/cm³. Its acoustic impedance is 31.5 MRayl.", "The three waves' speeds in km/s are 5.01, 2.89 and 2.89 along a. Over all directions they range from 2.34 to 5.37.", "Debye temperature: 367 K, from a mean speed of 2.97 km/s, which is over the single crystal's directions and weights the slowest waves most.", "Cahill's model gives 0.91 W/(m K) at 300 K for the conductivity that its lattice would have as a glass, which is roughly the least that it could have.", "In r²SCAN+D4 it is a metal, whose electrons carry and scatter heat, so Slack's estimate is left out.", "The strained cells have a Gaussian smearing of 0.1 eV, on a k-mesh whose supercell is about 100 Å across. A Gaussian smearing of 0.1 eV, as here, can hide a softness that comes from flat bands at the Fermi level, and this calculation tests neither that width nor its k-mesh.", "A scan of these strained cells with the program dftd4 found no sharp step in D4."]}, "run_times": {"this_calculation": ["r²SCAN+D4 relaxation in a fixed cell for the elastic constants, 2 runs (6 atoms, 21×21×21 k-mesh): 2.6 min (3 steps) and 3.1 min (2 steps) on 16 vCPUs (Intel Xeon).", "r²SCAN+D4 relaxation in a fixed cell for the elastic constants (6 atoms, 21×21×21 k-mesh, 1 step): 62 s on 4 vCPUs (Intel Xeon).", "dftd4, D4 dispersion coefficients under strain for the elastic constants (6 atoms): 2 s on 4 vCPUs (AMD EPYC).", "Together these used 95 vCPU-minutes."]}}